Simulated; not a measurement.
{"conductor": "IrAl (CsCl type)", "grain_boundary": "asymmetric 52.2° boundary (3 -4 0)/(2 -11 10) (Σ75)", "guest": "Al in place of Ir", "series": ["Al in place of Ir at the asymmetric 52.2° boundary (3 -4 0)/(2 -11 10) (Σ75) of IrAl (CsCl type)", "1.49 guests per nm² at the asymmetric 52.2° boundary (3 -4 0)/(2 -11 10) (Σ75) of IrAl (CsCl type)"], "method_of_the_energies": "Plane-wave PAW DFT in our DFT code, at 0 K, without vibrations or spin–orbit coupling. The periodic cell has 326 atoms, and two boundaries about 17 Å apart, which an inversion makes alike. r²SCAN relaxed its atoms (to 0.015 eV/Å, on a coarser mesh, and without the program's test for saddles) and its third vector. The energies are single points on a mesh of 16 k-points in the whole zone, in a single layer along the normal, with a Gaussian smearing of 0.15 eV extrapolated to none, and with the search for lower electronic states on. Those in PBEsol and RPBE are on r²SCAN's structures, scaled evenly to each method's own bulk volume. The plane waves fade out smoothly around 570 eV in r²SCAN, 450 eV in PBEsol and 450 eV in RPBE. The segregation energy is the mean cost of moving a guest to the boundary from the perfect crystal, so a negative one favours the boundary. In the perfect crystal the guest is the same antisite, which needn't be the way in which the crystal takes up that excess. That cell is fixed, and has 144 sites and 70 k-points. Any of the host's formula units that are gained or lost count at the bulk's energy. The clean boundary has the same cutoffs and k-points.", "method_of_the_resistance": "Landauer transmission at zero bias between two semi-infinite perfect crystals, from plane-wave PAW DFT in our DFT code, in r²SCAN, PBEsol, LAK (the meta-GGA of Lebeda, Aschebrock and Kümmel) and PBEsol+SOC (with spin–orbit coupling), all on one structure. The junction's potential comes from a slab of 465 atoms, with about 15 Å or more of each crystal, k-points that span 38 Å or more, a Gaussian smearing of 0.1 eV and no search for lower electronic states. Each crystal's potential comes from a bulk run of its own. The plane waves fade out smoothly around 570 eV in r²SCAN, 330 eV in PBEsol, 570 eV in LAK and 330 eV in PBEsol+SOC. The conductance per area, G, is averaged over the electrons' energies at 300 K, with the atoms at rest, and is summed over 50 inequivalent k-points in r²SCAN, on a fixed mesh of 12×8. With G₁ and G₂ the perfect crystals' ballistic conductances, the specific resistance is 1/G − (1/G₁ + 1/G₂)/2, a formula that takes the arriving electrons' directions to be randomised. 1 fΩ m² is 10⁻¹⁵ Ω m². The junction is one boundary of the periodic cell, cut midway to the next on each side, and not relaxed again. The program's second, refined self-consistent run was left out.", "structure_found_by": "The clean boundary is the lowest that r²SCAN relaxed after a search on learned potentials. Each of its repeats was given 2 guests. 4 independent searches, and one more from their best, made 11,802 trials on the learned NEP89 and PET-MAD-XS, many with annealing, that varied the guests' places and the host's atoms. The learned PET-MAD ranked the best, and another learned potential annealed the lowest again. r²SCAN relaxed 23 candidates, and this is the lowest that ended soundly, as the relaxation's mesh ranked them. No larger repeat was tried, and the search kept the boundary to a layer about 10 Å thick. The host could rebuild, so the added resistance includes any change of the host's own form, and the segregation energy any gain that the clean boundary's search had missed. A guest here is one more Al atom and one Ir atom fewer, on no fixed site.", "tests": "For three lone O and C atoms at such boundaries in Ru and Cu, finer meshes at the boundary changed the segregation energy by at most 0.025 eV (2.5%). A finer sum over k-points, with 15 Å of each crystal in place of 11, changed the added resistance by at most 3% of itself. Thicker grains weren't tested with a guest. Without one, grains about 1.7 times as thick changed the resistance by 7% in MoSi2, by 4% in Cu and by under 2% in seven other conductors. On 15 ordered grain boundaries in 11 conductors, 25 Å of each crystal in the slab changed the resistance by at most 0.5%. As a second code, SIESTA with TBtrans repeated 21 of our smaller general boundaries and faults in PBEsol, on the same structures and by the same formula. Of those, 9 had guests, and all were drawn at random. Our DFT code's whole resistance differed from SIESTA's by a median 0.9%, and by at most 19%.", "lab_check": "We found no usable measurement of what a known amount of an impurity adds to a boundary's resistance. On elemental metals' clean boundaries this method missed its lab check, as in earlier studies, since real polycrystals resisted up to several times as much. These energies haven't been compared with measurements.", "geometry": {"chosen": "At random, from the boundaries with unlike planes on the two sides that fit a small periodic cell, are turned by over 15° and lie over 10° from a symmetric one, leaving out those near Σ3 to Σ11. It stands for a general boundary, but isn't a draw from a real film's.", "lower grain": {"plane": "(3 -4 0)", "along_x": "[0 0 -1]"}, "upper grain": {"plane": "(2 -11 10)", "along_x": "[-1 -2 -2]"}, "disorientation_deg": 52.2, "that_smallest_equivalent_rotation's_axis_from_the_boundary's_normal_deg": 90, "sigma": 75, "largest_strain_of_either_grain_in_the_plane_percent": 0.0, "r²SCAN_lattice_constants_A": [2.994, 2.994, 2.994]}, "doubts": ["The added resistance includes any change of the host's own form, which wasn't told apart from the guests' effect.", "Some of these results are doubtful; see the notes after them."], "guests_per_nm2": 1.49, "Al_atoms_beyond_the_formula's_per_nm2": 3.0, "segregation_energy_eV": {"r²SCAN": -2.6, "PBEsol": -2.48, "RPBE": -2.37}, "resistance": {"r²SCAN": {"specific_resistance_fOhm_m2": 8.71, "conductance_per_fOhm_m2": 0.08369, "perfect_crystal's_ballistic_conductance_per_fOhm_m2": {"lower grain": 0.307, "upper grain": 0.31}, "percent_of_channels_reflected": {"lower grain": 72.8, "upper grain": 73.0}, "percent_that_must_reflect_for_want_of_a_channel_at_the_same_wavevector_of_this_cell": {"lower grain": 14.0, "upper grain": 15.0}, "change_in_the_resistance_on_every_other_k_point_percent": -2.5}, "PBEsol": {"specific_resistance_fOhm_m2": 7.68, "conductance_per_fOhm_m2": 0.09305, "perfect_crystal's_ballistic_conductance_per_fOhm_m2": 0.326, "percent_of_channels_reflected": 71.4, "percent_that_must_reflect_for_want_of_a_channel_at_the_same_wavevector_of_this_cell": 13.0, "change_in_the_resistance_on_every_other_k_point_percent": -4.5}, "LAK": {"specific_resistance_fOhm_m2": 10.8, "conductance_per_fOhm_m2": 0.06965, "perfect_crystal's_ballistic_conductance_per_fOhm_m2": 0.281, "percent_of_channels_reflected": 75.2, "percent_that_must_reflect_for_want_of_a_channel_at_the_same_wavevector_of_this_cell": 16.0, "change_in_the_resistance_on_every_other_k_point_percent": -0.3}, "PBEsol+SOC": {"specific_resistance_fOhm_m2": 8.67, "conductance_per_fOhm_m2": 0.08377, "perfect_crystal's_ballistic_conductance_per_fOhm_m2": {"lower grain": 0.305, "upper grain": 0.308}, "percent_of_channels_reflected": {"lower grain": 72.5, "upper grain": 72.8}, "percent_that_must_reflect_for_want_of_a_channel_at_the_same_wavevector_of_this_cell": {"lower grain": 11.0, "upper grain": 12.0}, "change_in_the_resistance_on_every_other_k_point_percent": -0.1}}, "its_range_across_methods_as_percent_of_their_mean": 34.9, "resistivity_that_one_such_boundary_across_a_line_every_10_nm_would_add_uOhm_cm": {"r²SCAN": 87.1, "PBEsol": 76.8, "LAK": 108, "PBEsol+SOC": 86.7}, "the_clean_boundary": {"r²SCAN_energy_J_m2": 1.59, "specific_resistance_fOhm_m2": {"r²SCAN": 9.71, "PBEsol": 8.8, "LAK": 11.7, "PBEsol+SOC": 9.67}}, "added_resistance": {"fOhm_m2": {"r²SCAN": -1.0, "PBEsol": -1.12, "LAK": -0.94, "PBEsol+SOC": -1.0}, "as_percent_of_the_clean": {"r²SCAN": -10.3, "PBEsol": -12.8, "LAK": -8.0, "PBEsol+SOC": -10.3}, "agreement": "Every method has the resistance fall.", "fOhm_m2_on_every_other_k_point": {"r²SCAN": -0.83, "PBEsol": -1.37, "LAK": -0.39, "PBEsol+SOC": -0.59}}, "the_boundary": {"about": "In r²SCAN, against the perfect crystal with as many atoms, so that the excess volume and the changes in pairs include the change of composition. An atom is disturbed if its dozen or so nearest neighbours lie, as a root mean square, over 0.26 Å from their places on either side, where one of the wrong element counts as missing. A guest's neighbours reach to 1.25 times its shortest bond to another element, allowing for the atoms' sizes.", "the_guest_in_the_bulk": {"sort": "in an atom's place", "neighbours_A": [["Al", 2.64], ["Al", 2.64], ["Al", 2.64], ["Al", 2.64], ["Al", 2.64], ["Al", 2.64], ["Al", 2.64], ["Al", 2.64], ["Ir", 2.94], ["Ir", 2.94], ["Ir", 2.94], ["Ir", 2.94], ["Ir", 2.94], ["Ir", 2.95]], "Voronoi_volume_A3": 13.8, "Bader_charge_e": 1.59}, "host's_atoms_gained_by_each_repeat": 2, "with_the_guests": {"repeat's_area_A2": 134.4, "excess_volume_A3_per_A2": 0.53, "disturbed_atoms_per_nm2": 43.1, "thickness_of_their_layer_A": 8.0, "change_in_pairs_within_2.79_A_per_nm2": {"Al–Al": 11.9, "Al–Ir": -33.5, "Ir–Ir": 0.0}, "shortest_distances_A": {"Al–Al": {"here": 2.46, "in_the_bulk": 2.99}, "Al–Ir": {"here": 2.36, "in_the_bulk": 2.59}, "Ir–Ir": {"here": 2.82, "in_the_bulk": 2.99}}, "roomiest_hole's_distance_to_its_atoms_A": {"here": 2.29, "in_the_bulk": 1.67}}, "clean": {"repeat's_area_A2": 134.4, "excess_volume_A3_per_A2": 0.53, "disturbed_atoms_per_nm2": 37.9, "thickness_of_their_layer_A": 6.0, "change_in_pairs_within_2.79_A_per_nm2": {"Al–Al": 5.2, "Al–Ir": -31.2, "Ir–Ir": 5.2}, "shortest_distances_A": {"Al–Al": {"here": 2.58, "in_the_bulk": 2.99}, "Al–Ir": {"here": 2.35, "in_the_bulk": 2.59}, "Ir–Ir": {"here": 2.68, "in_the_bulk": 2.99}}, "roomiest_hole's_distance_to_its_atoms_A": {"here": 2.19, "in_the_bulk": 1.67}}}, "structure": {"repeat_in_the_plane_A": [[8.9808, 0.0, 0.0], [-2.9936, 14.968, 0.0]], "lower_crystal": {"fills_the_heights_below_A": -0.15, "vectors_A": [[-2.9936, 0.0, 0.0], [0.0, -14.968, 0.0], [0.0, -4.191, 0.5987]], "atoms_A": [["Ir", 4.49, 0.0, 0.0], ["Al", 2.994, 2.096, -0.299]]}, "atoms_between_A": [["Ir", 7.485, 0.001, -0.003], ["Ir", 4.49, 0.0, 0.0], ["Ir", 1.496, -0.001, 0.003], ["Al", -0.007, 12.868, 0.3], ["Al", 5.982, 12.869, 0.3], ["Al", 2.99, 12.87, 0.3], ["Ir", 4.483, 10.773, 0.585], ["Ir", 1.49, 10.771, 0.588], ["Ir", -1.503, 10.766, 0.591], ["Al", 5.983, 8.674, 0.885], ["Al", 2.989, 8.672, 0.888], ["Al", -0.004, 8.67, 0.892], ["Ir", 4.494, 6.59, 1.196], ["Ir", 7.486, 6.586, 1.203], ["Ir", 1.498, 6.578, 1.207], ["Al", 5.994, 4.497, 1.516], ["Al", 3.002, 4.498, 1.52], ["Al", 0.008, 4.497, 1.523], ["Ir", 7.492, 2.4, 1.779], ["Ir", 1.508, 2.396, 1.785], ["Ir", 4.497, 2.389, 1.788], ["Al", 3.002, 0.292, 2.096], ["Al", 5.988, 0.294, 2.097], ["Al", 0.002, 0.297, 2.104], ["Ir", 4.484, 13.172, 2.371], ["Ir", -1.499, 13.166, 2.379], ["Ir", 1.491, 13.161, 2.383], ["Al", 5.975, 11.068, 2.685], ["Al", 2.983, 11.063, 2.689], ["Al", -0.013, 11.058, 2.693], ["Ir", 4.487, 8.971, 2.964], ["Ir", 1.488, 8.95, 2.969], ["Ir", -1.508, 8.96, 2.977], ["Al", 5.991, 6.867, 3.329], ["Al", 3.004, 6.871, 3.341], ["Al", -0.005, 6.872, 3.353], ["Ir", 4.503, 4.789, 3.588], ["Ir", 7.493, 4.789, 3.592], ["Ir", 1.511, 4.793, 3.602], ["Al", 5.99, 2.692, 3.879], ["Al", 0.026, 2.692, 3.88], ["Al", 3.014, 2.699, 3.894], ["Ir", 7.479, 0.591, 4.156], ["Ir", 1.529, 0.595, 4.161], ["Ir", 4.498, 0.583, 4.181], ["Al", 5.983, 13.459, 4.493], ["Al", 0.008, 13.443, 4.503], ["Al", 2.967, 13.452, 4.509], ["Ir", 4.473, 11.373, 4.732], ["Ir", 1.474, 11.326, 4.747], ["Ir", -1.525, 11.35, 4.751], ["Al", 2.985, 9.25, 5.055], ["Al", 5.962, 9.246, 5.079], ["Al", -0.036, 9.246, 5.091], ["Ir", 4.491, 7.164, 5.381], ["Ir", 7.478, 7.159, 5.408], ["Ir", 1.503, 7.169, 5.415], ["Al", 0.016, 5.096, 5.765], ["Al", 3.061, 5.101, 5.806], ["Al", 5.977, 5.122, 5.808], ["Ir", 7.503, 2.986, 5.894], ["Ir", 1.546, 3.004, 5.944], ["Ir", 4.527, 2.98, 5.954], ["Al", 0.039, 0.868, 6.192], ["Al", 3.107, 0.874, 6.393], ["Al", 5.906, 0.841, 6.403], ["Ir", -1.497, 13.729, 6.518], ["Ir", 4.463, 13.72, 6.546], ["Ir", 1.461, 13.732, 6.575], ["Al", 2.979, 11.678, 6.879], ["Al", -0.111, 11.648, 6.88], ["Al", 5.915, 11.689, 6.932], ["Ir", 1.476, 9.56, 7.097], ["Ir", 4.447, 9.552, 7.098], ["Ir", -1.587, 9.502, 7.148], ["Al", -0.05, 7.433, 7.602], ["Al", 3.135, 7.463, 7.608], ["Ir", 1.539, 5.406, 7.825], ["Ir", 7.496, 5.335, 7.844], ["Al", 0.017, 3.252, 7.969], ["Al", 6.049, 3.126, 7.977], ["Ir", 4.595, 5.355, 8.049], ["Al", 3.055, 3.221, 8.099], ["Ir", 7.567, 1.055, 8.193], ["Ir", 1.515, 1.126, 8.228], ["Al", 6.078, 7.535, 8.427], ["Al", 6.031, 14.057, 8.604], ["Al", 3.15, 13.748, 8.78], ["Ir", 1.283, 12.037, 8.934], ["Al", -0.086, 9.832, 9.027], ["Ir", -1.639, 12.039, 9.081], ["Al", 2.976, 10.232, 9.083], ["Al", 0.027, 14.273, 9.084], ["Al", 5.715, 10.116, 9.129], ["Ir", 1.607, 7.784, 9.529], ["Al", 5.992, 1.139, 9.952], ["Ir", 3.621, 1.718, 10.061], ["Ir", 7.581, 3.272, 10.078], ["Al", 0.189, 5.42, 10.117], ["Al", 1.113, 2.447, 10.201], ["Al", 5.054, 3.872, 10.271], ["Ir", 2.633, 4.608, 10.313], ["Al", 4.069, 6.688, 10.373], ["Ir", 6.638, 5.911, 10.526], ["Al", -0.7, 7.915, 10.872], ["Ir", 5.752, 8.543, 11.008], ["Ir", 0.8, 10.098, 11.219], ["Ir", 4.729, 11.265, 11.228], ["Al", 3.21, 9.071, 11.234], ["Al", 2.332, 12.162, 11.238], ["Al", -1.701, 10.661, 11.241], ["Al", 6.257, 13.438, 11.408], ["Ir", -0.223, 12.813, 11.463], ["Ir", 3.767, 14.215, 11.584], ["Al", 1.221, 14.877, 11.711], ["Al", 8.185, 1.361, 11.84], ["Ir", 1.657, 0.625, 11.904], ["Ir", 5.684, 2.095, 12.166], ["Al", 3.154, 2.817, 12.206], ["Ir", 0.682, 3.539, 12.336], ["Al", 7.164, 4.209, 12.387], ["Al", 2.168, 5.691, 12.505], ["Ir", 4.656, 4.896, 12.555], ["Ir", -0.288, 6.253, 12.767], ["Al", 6.223, 6.926, 12.848], ["Al", 1.254, 8.301, 12.97], ["Ir", 3.743, 7.607, 13.072], ["Ir", -1.221, 9.034, 13.187], ["Al", 5.254, 9.729, 13.206], ["Ir", 2.772, 10.446, 13.358], ["Al", 0.258, 11.156, 13.41], ["Al", 4.251, 12.524, 13.494], ["Ir", -2.246, 11.83, 13.501], ["Ir", 1.743, 13.218, 13.674], ["Al", -0.755, 13.913, 13.726], ["Ir", 5.712, 14.602, 13.855], ["Al", 6.236, 0.322, 13.915], ["Ir", 3.734, 1.05, 14.082], ["Al", 1.22, 1.739, 14.118], ["Ir", 7.707, 2.446, 14.268], ["Al", 5.198, 3.169, 14.398], ["Ir", 2.702, 3.859, 14.506], ["Al", 0.215, 4.556, 14.608], ["Ir", 6.689, 5.238, 14.747], ["Al", 4.221, 5.933, 14.866], ["Ir", 1.728, 6.645, 14.942], ["Al", -0.754, 7.346, 15.028], ["Ir", 5.762, 8.053, 15.173], ["Al", 3.248, 8.756, 15.246], ["Ir", 0.76, 9.444, 15.341], ["Al", -1.741, 10.148, 15.428], ["Ir", 4.75, 10.84, 15.525], ["Al", 2.248, 11.532, 15.6], ["Ir", -0.257, 12.231, 15.707], ["Al", 6.226, 12.932, 15.773], ["Ir", 3.73, 13.615, 15.862], ["Al", 1.238, 14.316, 15.956], ["Ir", 1.733, 0.045, 16.05], ["Al", 8.218, 0.731, 16.136], ["Ir", 5.72, 1.437, 16.253], ["Al", 3.228, 2.14, 16.36], ["Ir", 0.736, 2.832, 16.458], ["Al", 7.227, 3.526, 16.563], ["Ir", 4.729, 4.235, 16.703], ["Al", 2.242, 4.942, 16.794]], "upper_crystal": {"fills_the_heights_above_A": 16.844, "vectors_A": [[-8.9808, 0.0, 0.0], [2.9936, -14.968, 0.0], [3.9915, 1.397, 0.1996]], "atoms_A": [["Ir", 4.736, 4.243, 16.695], ["Al", 2.242, 4.942, 16.794]]}}, "notes_on_the_results": {"doubts": ["In r²SCAN, PBEsol, LAK and PBEsol+SOC: a crystal's potential in the slab strays from its bulk's by over 0.15 eV somewhere, so the slab may be too short."]}, "run_times": ["search for the boundary's low forms, on the learned potentials NEP89, PET-MAD-XS and PET-MAD, 5 runs: 7,635 to 7,743 s each on 32 vCPUs (AMD EPYC).", "anneals by molecular dynamics, and relaxations with a learned potential, and not DFT, 3 runs (318 to 326 atoms): 915 to 1,095 s each on one shared H100.", "r²SCAN relaxation of a form of the boundary, in our DFT code, 19 runs (318 to 326 atoms): 19 to 39 s each on one H100.", "r²SCAN relaxation of a form of the boundary, in our DFT code, 4 runs (318 to 326 atoms): 288 to 667 s each on 32 vCPUs (AMD EPYC 9755, Intel Xeon).", "r²SCAN relaxation of the guest in the perfect crystal, in our DFT code (144 atoms): 12 s on one H100.", "r²SCAN single point of the perfect supercell, in our DFT code, 2 runs (144 atoms): 11 to 62 s each on one H100.", "r²SCAN single point of the guest in the perfect crystal, in our DFT code (144 atoms): 69 s on one H100.", "PBEsol relaxation of the bulk, in our DFT code (2 atoms): 7 s on one H200.", "PBEsol single point of the guest in the perfect crystal, in our DFT code (144 atoms): 43 s on one H100.", "PBEsol single point of the perfect supercell, in our DFT code (144 atoms): 48 s on one H100.", "RPBE relaxation of the bulk, in our DFT code (2 atoms): 13 s on one H200.", "RPBE single point of the guest in the perfect crystal, in our DFT code (144 atoms): 37 s on one H100.", "RPBE single point of the perfect supercell, in our DFT code (144 atoms): 27 s on one H100.", "r²SCAN single point of the bicrystal with its guests, in our DFT code (326 atoms): 152 s on one H100.", "r²SCAN single points of the grains' perfect crystals, in our DFT code (2 atoms): 16 s on one H100.", "PBEsol single point of the bicrystal with its guests, in our DFT code (326 atoms): 70 s on one H100.", "PBEsol single points of the grains' perfect crystals, in our DFT code (2 atoms): 11 s on one H200.", "RPBE single point of the bicrystal with its guests, in our DFT code (326 atoms): 67 s on one H100.", "RPBE single points of the grains' perfect crystals, in our DFT code (2 atoms): 16 s on one H200.", "r²SCAN single point of the bicrystal, in our DFT code (322 atoms): 141 s on one H200.", "PBEsol single point of the bicrystal, in our DFT code (322 atoms): 58 s on one H200.", "RPBE single point of the bicrystal, in our DFT code (322 atoms): 66 s on one H200.", "r²SCAN transmission in our DFT code, 2 runs (463 to 465 atoms): 858 to 897 s each on one H100.", "PBEsol transmission in our DFT code, 2 runs (463 to 465 atoms): 268 to 298 s each on one H100.", "LAK transmission in our DFT code, 2 runs (463 to 465 atoms): 913 to 934 s each on one H100.", "PBEsol+SOC transmission in our DFT code, 2 runs (463 to 465 atoms): 3,364 to 3,414 s each on one H100."]}